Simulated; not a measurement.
{"property": "how strain changes a hop's barrier", "host": "wurtzite ZnO", "formula": "ZnO", "defect": "Ti on a site of Zn paired with a vacancy of Zn", "symbol": "Ti_Zn–v_Zn", "method": "Plane-wave PAW DFT, in a supercell of 140 sites with one k-point away from Γ, Gaussian smearing of 0.01 eV and no symmetry, at 0 K and without vibrations, dispersion or spin–orbit coupling. The starts are the lowest form and the highest saddle of the lowest path for long-range travel that a search with elastic bands had found in r²SCAN, without strain and with an older build. That path keeps the vacancy within 4.6 Å of the guest. r²SCAN relaxed the atoms to 0.005 eV/Å without strain, and to 0.01 at each strain of the series. The saddle, to twice those forces, came from a minimum-mode search that tested its curvature and order once but not its ends, and was mostly followed by relaxations across that mode and our own Newton steps along it. HSE06 and PBEsol each moved the atoms again, without strain. Each method has its own lattice and elastic constants, and its cutoff's middle is 570 eV in r²SCAN, 510 eV in HSE06 and 510 eV in PBEsol. Each relaxed cell was searched for lower electronic states. A strained one starts from the unstrained structure and magnetic order, so another form may come lower under strain. Dipoles come from the stress less the perfect supercell's, averaged over the defect's own symmetry.", "known_error": "This kind missed its check against measurements. The main methods missed five measured migration volumes, all small, by 93% of their mean size on average. Only one was in a host with a gap, germanium, where r²SCAN has the right sign but over twice the size. No saddle's anisotropy was checked. A migration volume can depend on the supercell's size, mostly in oxides and Ge. In r²SCAN a larger supercell changed 13 of 77 migration volumes by over 10% and 0.5 Å³, with a median of 19% among those. Ten of them were among the 32 in oxides, and two among the five in Ge.", "definitions": "Strain and stress are positive in tension. The conventional cell's a lies along x and its b in the plane of x and y, and tensors are listed as xx, yy, zz, yz, xz and xy. The elastic dipole is minus the formation energy's slope in the strain, with the atoms' chemical potentials fixed. The relaxation volume is that energy's slope in the pressure, where 1 Å³ is 6.24 meV/GPa. It's the crystal's change of volume at a fixed number of sites. An atom's listed neighbours are only its nearest, and may leave out bonds that are over about a tenth longer. So these volumes and the series leave out the new site that a vacancy's atom may take elsewhere, which its formation volume and enthalpy would include. The barrier is the saddle's energy over the lowest form's, which needn't lie beside it, and leaves out the defect's formation. The migration dipole is the saddle's less the mean over the lowest form's orientations, and a positive migration volume means that pressure raises the barrier. Under biaxial strain the crystal is a film on the named plane with a free face, and under uniaxial stress a bar along the named direction with free sides, both by linear elasticity. Slopes are for the printed orientation under each equivalent plane or direction. The series takes at each sign the one that lowers the energy most, as if the defect could turn, and does so for the form and the saddle separately, so it gives the easiest copy of this hop, which needn't be enough for long-range travel. The barrier's slopes hold only while a strain splits the lowest form's orientations by less than kT.", "notes": ["Another saddle on the path lay within 0.15 eV of this one, and could become the highest under strain.", "Another form lay within 0.15 eV of the lowest, and could fall below it under strain.", "This charge needn't be the stable one at a given Fermi level.", "Without strain, one such path runs only within one plane, or any equivalent one, and the search found none as low that spreads further."], "host_crystal": {"space_group": "P6_3mc", "a_b_c_Å": {"r²SCAN": [3.236, 3.236, 5.211], "HSE06": [3.249, 3.249, 5.221], "PBEsol": [3.23, 3.23, 5.213]}, "volume_per_atom_Å3": {"r²SCAN": 11.81, "HSE06": 11.94, "PBEsol": 11.77}, "bulk_modulus_GPa": {"r²SCAN": 150, "HSE06": 145, "PBEsol": 145}, "elastic_constants_in_r²SCAN_GPa": {"C11": 210, "C12": 130, "C13": 113, "C33": 222, "C44": 38, "C66": 40}, "band_gap_eV": {"r²SCAN": 1.26, "HSE06": 2.52, "PBEsol": 0.72}, "gap_under_pressure_meV_per_GPa": {"r²SCAN": 10.3, "HSE06": 16.1, "PBEsol": 9.9}}, "lowest_form": {"charge": 0, "net_spin_μB": 0, "structure_in_r²SCAN": {"point_group_within_0.1_Å": "m", "in_words": "One Ti has 4 O at 1.77 to 1.86 Å, and lies on a site of Zn, which in the perfect crystal has 4 neighbours at a mean 1.97 Å. A site of Zn, which in the perfect crystal has 4 neighbours at a mean 1.97 Å, is empty, with 4 O at 2.11 to 2.27 Å from its middle. The host's other largest moves are O by 0.34 Å.", "nearest_atoms_Å": ["Ti -0.81 0.47 -1.32", "O -1.00 0.58 0.44", "O 0.71 -0.41 -1.90", "O -2.33 -0.42 -1.91", "O -0.80 2.23 -1.92", "O 2.55 0.54 0.65", "O 0.81 -2.48 0.64", "O 0.81 -0.47 3.56"]}, "Bader_charges_and_volumes_in_r²SCAN": "Ti +2.22 e and 8.2 Å³; the perfect host's O -1.29 e and 13.1 Å³; the perfect host's Zn +1.29 e and 10.5 Å³", "elastic_dipole_eV": {"r²SCAN": [3.5, 3.2, 1.1, -0.2, 0.4, -0.3], "HSE06": [4.6, 4.3, 2.2, -0.3, 0.5, -0.2], "PBEsol": [3.0, 2.7, 0.9, -0.3, 0.4, -0.3]}, "relaxation_volume_Å3": {"r²SCAN": 2.7, "HSE06": 4.0, "PBEsol": 2.4}}, "saddle": {"charge": 0, "net_spin_μB": 0, "structure_in_r²SCAN": {"point_group_within_0.1_Å": "1", "in_words": "One Ti lies between the sites, with 3 O at 1.75 to 1.86 Å. A site of Zn, which in the perfect crystal has 4 neighbours at a mean 1.97 Å, is empty, with 2 O at 1.93 to 1.95 Å and 2 O at 2.12 to 2.15 Å from its middle. A site of Zn, which in the perfect crystal has 4 neighbours at a mean 1.97 Å, is empty, with 1 O at 1.68 Å and 3 O at 1.88 to 1.94 Å from its middle.", "nearest_atoms_Å": ["Ti 0.42 0.34 0.16", "O 0.59 2.83 -0.60", "O -1.05 0.47 -0.77", "O 0.57 1.13 1.83", "O 2.08 0.24 -0.67", "O -0.87 -1.36 1.83", "O 0.68 -2.33 -0.66", "O -2.77 -2.57 -0.74"]}, "Bader_charges_and_volumes_in_r²SCAN": "Ti +2.23 e and 8.7 Å³", "elastic_dipole_eV": {"r²SCAN": [-3.1, -11.0, -3.5, 2.2, 1.3, -3.2], "HSE06": [-0.9, -8.1, -1.3, 1.8, 1.1, -3.1], "PBEsol": [-3.4, -11.0, -3.9, 2.1, 1.2, -3.0]}, "relaxation_volume_Å3": {"r²SCAN": -6.2, "HSE06": -3.7, "PBEsol": -6.7}}, "hop": {"largest_moves_between_its_ends": "Ti by (0.4, 1.7, -0.4) Å", "barrier_eV": {"r²SCAN": 1.48, "HSE06": 1.73, "PBEsol": 1.37}, "migration_dipole_eV": {"r²SCAN": [-6.5, -14.3, -4.5, 2.2, 1.3, -3.2], "HSE06": [-5.3, -12.5, -3.5, 1.8, 1.1, -3.1], "PBEsol": [-6.2, -13.9, -4.7, 2.1, 1.2, -3.0]}, "migration_volume_Å3": {"r²SCAN": -9.0, "HSE06": -7.7, "PBEsol": -9.1}, "slopes_of_the_barrier": {"meV_per_%_of_biaxial_strain": {"(0 0 1)": {"r²SCAN": 162, "HSE06": 145, "PBEsol": 154}}, "meV_per_%_of_strain_under_uniaxial_stress": {"[1 0 0]": {"r²SCAN": -15, "HSE06": -11, "PBEsol": -16}, "[1 1 0]": {"r²SCAN": 112, "HSE06": 105, "PBEsol": 106}, "[0 1 0]": {"r²SCAN": 31, "HSE06": 29, "PBEsol": 31}}}, "classical_rates_with_an_assumed_prefactor_of_1e13_per_s": {"at_400_°C": {"log10_of_hops_per_s": {"r²SCAN": 2.0, "HSE06": 0.1, "PBEsol": 2.7}, "factor_at_1_GPa_of_pressure": {"r²SCAN": 2.6, "HSE06": 2.3, "PBEsol": 2.7}, "range_of_the_methods_in_decades": 2.7}}}, "agreement_of_the_methods": "Each of the defect's volumes and slopes has 3 methods. Of the 7 that aren't close to zero, they agree on every sign, and their range is a median 15% of the largest size.", "series_in_r²SCAN": {"hydrostatic_pressure": {"volume_change_%": [-1.5, 0.0, 1.5], "pressure_GPa": [2.33, 0.0, -2.17], "lowest_form": {"change_in_formation_energy_meV": [28, 0, -48], "mean_distance_from_Ti_to_its_4_nearest_O_Å": [1.833, 1.838, 1.842], "mean_distance_from_an_empty_site_of_Zn_to_its_neighbours_Å": [2.138, 2.188, 2.236]}, "saddle": {"change_in_formation_energy_meV": [-106, 0, 70], "mean_distance_from_Ti_to_its_3_nearest_O_Å": [1.819, 1.818, 1.817], "mean_distance_from_an_empty_site_of_Zn_to_its_neighbours_Å": [1.917, 1.945, 1.973]}, "barrier_eV": [1.341, 1.475, 1.592]}, "biaxial_strain_on_(0 0 1)": {"strain_%": [-2.0, -1.0, 0.0, 1.0, 2.0], "stress_GPa": [-4.6, -2.27, 0.0, 2.19, 4.27], "volume_change_per_unit_strain": 0.98, "lowest_form": {"change_in_formation_energy_meV": [62, 43, 0, -69, -164], "mean_distance_from_Ti_to_its_4_nearest_O_Å": [1.831, 1.834, 1.838, 1.842, 1.846], "mean_distance_from_an_empty_site_of_Zn_to_its_neighbours_Å": [2.116, 2.15, 2.188, 2.23, 2.275]}, "saddle": {"change_in_formation_energy_meV": [-272, -122, 0, 90, 144], "mean_distance_from_Ti_to_its_3_nearest_O_Å": [1.825, 1.821, 1.818, 1.815, 1.812], "mean_distance_from_an_empty_site_of_Zn_to_its_neighbours_Å": [1.903, 1.923, 1.945, 1.968, 1.993]}, "barrier_eV": [1.142, 1.31, 1.475, 1.634, 1.783]}, "uniaxial_stress_along_[1 0 0]_unless_another_is_named": {"strain_%": [-1.0, 0.0, 1.0], "stress_GPa": [-1.21, 0.0, 1.18], "volume_change_per_unit_strain": 0.26, "lowest_form": {"direction": ["[1 1 0]", null, "[1 0 0]"], "change_in_formation_energy_meV": [7, 0, -19], "mean_distance_from_Ti_to_its_4_nearest_O_Å": [1.837, 1.838, 1.839], "mean_distance_from_an_empty_site_of_Zn_to_its_neighbours_Å": [2.177, 2.188, 2.199]}, "saddle": {"direction": ["[1 1 0]", null, "[1 0 0]"], "change_in_formation_energy_meV": [-101, 0, -37], "mean_distance_from_Ti_to_its_3_nearest_O_Å": [1.821, 1.818, 1.82], "mean_distance_from_an_empty_site_of_Zn_to_its_neighbours_Å": [1.935, 1.945, 1.947]}, "barrier_eV": [1.367, 1.475, 1.458]}}, "run_times": ["r²SCAN relaxation and search for lower states of the perfect supercell, in the DFT code (140 atoms): 112 s on 8 vCPUs (AMD EPYC).", "r²SCAN relaxation and search for lower states, in the DFT code (139 atoms): 242 s on 8 vCPUs (Intel Xeon).", "r²SCAN relaxations and searches for lower states under strain of the perfect supercell, in the DFT code, 4 runs (140 atoms): 156 to 310 s each on 8 vCPUs (AMD EPYC).", "r²SCAN relaxations and searches for lower states under strain, in the DFT code (139 atoms): 1,318 s on 8 vCPUs (AMD EPYC).", "r²SCAN saddle search and search for lower states, in the DFT code (139 atoms): 505 s on 8 vCPUs (AMD EPYC).", "r²SCAN saddle searches and searches for lower states under strain, in the DFT code (139 atoms): 5,465 s on 8 vCPUs (Intel Xeon).", "HSE06 relaxation and search for lower states of the perfect supercell, in the DFT code (140 atoms): 24 s on one H200.", "HSE06 relaxation and search for lower states, in the DFT code (139 atoms): 1,350 s on 16 vCPUs (AMD EPYC 9755).", "HSE06 saddle search and search for lower states, in the DFT code (139 atoms): 1,753 s on 16 vCPUs (AMD EPYC 9755).", "PBEsol relaxation and search for lower states of the perfect supercell, in the DFT code (140 atoms): 54 s on 8 vCPUs (AMD EPYC).", "PBEsol relaxation and search for lower states, in the DFT code (139 atoms): 608 s on 8 vCPUs (Intel Xeon).", "PBEsol saddle search and search for lower states, in the DFT code (139 atoms): 613 s on 8 vCPUs (Intel Xeon)."]}